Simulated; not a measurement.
{"formula": "Bi2Te3", "space_group": "R-3m", "property": "a dopant's or impurity's charge states, levels and formation energy", "of": {"defect": "In on Bi's site"}, "series": ["Guests on Bi's site in Bi2Te3 (R-3m)", "In on Bi's site in different crystals"], "results": {"r²SCAN+rVV10": {"method": {"name": "r²SCAN+rVV10 supercell at one k-point, searched from several starting structures in PBEsol, corrected for its size, and set against HSE06's band edges, with the energies of the states that are stable or nearly so from a larger supercell of 95 atoms at four k-points", "program": "VASP 6.6.1 for the supercells and the alignment of the band edges, and our DFT code for the host's permittivities, gap in HSE06 and competing phases, with our own scripts for the search, the relaxations and the size correction", "known_error": "As it's run here, against 16 measured levels of s and p elements on a site (12 in Si or Ge), this method was 0.09 eV off on average, or 7% of the gap (34% at worst), where guessing mid-gap is 31% off. That passed our mark. It gave no value for 2 more. For impurities of all sorts it missed our pass mark in Ge, since it lacked over a fifth of the levels and it often mistook the change from one guest to another: 29 levels were 24% of the gap off on average, and mostly too high. The tests of the method as it's run here weren't blind: the calculation, and our rules for which values count, were refined after results on those cases had been seen, though nothing was fitted to them. Formation energies were checked only for 8 interstitial 3d metals in Si, and were 0.43 eV (16%) from measured ones on average, and mostly too low.", "formation_energies": "They are VASP's, all lowered by 0.01 eV, which is our DFT code's difference from it on single points at a charge of 0, each with its own elements. That is because VASP's PAW files here are lighter."}, "values": {"host_band_gap_in_HSE06_eV": 0.84, "stable_charges": [0, -1], "further_charges_may_be_stable": true, "transition_levels": [{"charges": "0/-1", "above_valence_band_eV": 0.81, "below_conduction_band_eV": 0.04}], "formation_energy_with_fermi_level_at_valence_band_top_eV": {"0": 0.2, "-1": 1.0, "-2": 1.88}, "formation_energy_with_fermi_level_in_mid_gap_eV": 0.2, "growth_for_these_energies": {"favours_the_defect": "most", "chemical_potentials_from_elements_at_0_K_eV": {"In": -0.53, "Bi": -0.15}, "in_equilibrium_with": ["solid In₂Te₃ from our own calculations"]}, "unpaired_electrons": {"0": 0, "-1": 1}}, "bader_charges": {"method": "Bader's partition of r²SCAN+rVV10's density in our DFT code, on VASP's structures and spins, in units of e. They are usually much smaller than formal charges.", "by_the_cell's_charge": {"0": {"guest": 0.86, "atom_that_it_replaces": 0.74, "nearest_neighbours": [{"element": "Te", "count": 6, "mean_charge": -0.56, "in_the_perfect_crystal": -0.54}]}, "−1": {"guest": 0.68, "atom_that_it_replaces": 0.74, "nearest_neighbours": [{"element": "Te", "count": 6, "mean_charge": -0.57, "in_the_perfect_crystal": -0.54}]}}}, "second_code": {"method": "Our DFT code repeated the stable states in r²SCAN+rVV10 as single points on VASP's structures and spins, with its own PAW files and its own energies of the elements. It then searched each for a lower electronic state, with the spin free and the atoms held. The structures, the band edges, any change in a larger supercell and any hydrogen-like estimate are taken from the first calculation, so those aren't checked.", "levels_above_valence_band": {"(0/−1)": {"VASP_eV": 0.81, "dft_eV": 0.82, "difference_as_percent_of_the_gap": 1.4}}, "formation_energy_from_the_elements_in_mid_gap": {"VASP_eV": -0.16, "dft_eV": -0.18, "difference_as_percent": -7.9}, "search_by_charge": {"0": "It found no state more than 0.05 eV lower.", "−1": "It found no state more than 0.05 eV lower."}}, "g0w0": {"method": "Our DFT code ran G₀W₀ from r²SCAN, without spin–orbit coupling, on the host's own cell, with a k-mesh of 7×7×3, and on the defect's closed shells, with the supercell's 50 sites and one k-point. A closed shell's quasiparticle gives the level with the atoms held, and our own code corrects that for the cell's size, taking its charge as a point. VASP's energy of the relaxation that follows is added where an electron leaves, and subtracted where one arrives. A level that takes several electrons at once is the mean of its steps. These levels weren't converged in the cell's size or checked against measurements, and a d or f level can depend strongly on the functional from which G₀W₀ starts.", "host's_gap_eV": 0.81, "levels": {"(0/−1)": {"r²SCAN+rVV10's_level_as_percent_of_HSE06's_gap": 95, "G₀W₀'s_level_above_its_valence_band_eV": 0.81, "as_percent_of_its_gap": 100, "steps": [{"from_charge": 0, "to_charge": -1, "G₀W₀'s_level_with_the_atoms_held_eV": 0.9, "r²SCAN+rVV10's_relaxation_energy_eV": 0.16, "change_in_a_larger_supercell_eV": 0.07}]}}}}, "HSE06": {"method": {"name": "HSE06 supercell at one k-point, with the atoms relaxed from where r²SCAN+rVV10 left them after a search in PBEsol, and corrected for its size, with r²SCAN+rVV10's changes of energy in a larger supercell of 95 atoms at four k-points", "program": "Our DFT code, after the semilocal runs in VASP 6.6.1, with our own scripts for the search, the relaxations and the size correction", "known_error": "As it's run here, against 18 measured levels of s and p elements on a site (13 in Si or Ge), this method was 0.08 eV off on average, or 9% of the gap (36% at worst), and mostly too high, where guessing mid-gap is 32% off. That passed our mark. For impurities of all sorts it missed our pass mark in Ge, since it lacked over a fifth of the levels and it often mistook the change from one guest to another: 30 levels were 24% of the gap off on average, and mostly too high. The tests of the method as it's run here weren't blind: the calculation, and our rules for which values count, were refined after results on those cases had been seen, though nothing was fitted to them."}, "values": {"host_band_gap_eV": 0.86, "stable_charges": [0, -1, -2], "further_charges_may_be_stable": true, "transition_levels": [{"charges": "0/-1", "above_valence_band_eV": 0.84, "below_conduction_band_eV": 0.03}, {"charges": "-1/-2", "above_valence_band_eV": 0.86, "below_conduction_band_eV": 0.0}]}}, "DD-RSH-CAM": {"method": {"name": "DD-RSH-CAM supercell at one k-point, with the atoms relaxed from where r²SCAN+rVV10 left them after a search in PBEsol, and corrected for its size, with r²SCAN+rVV10's changes of energy in a larger supercell of 95 atoms at four k-points", "program": "Our DFT code, after the semilocal runs in VASP 6.6.1, with our own scripts for the search, the relaxations and the size correction", "known_error": "As it's run here, against 16 measured levels of s and p elements on a site (13 in Si or Ge), this method was 0.10 eV off on average, or 10% of the gap (42% at worst), and mostly too high, where guessing mid-gap is 31% off. That passed our mark. It gave no value for 2 more. For impurities of all sorts it missed our pass mark in Ge, since it lacked over a fifth of the levels and it often mistook the change from one guest to another: 30 levels were 23% of the gap off on average, and mostly too high. The tests of the method as it's run here weren't blind: the calculation, and our rules for which values count, were refined after results on those cases had been seen, though nothing was fitted to them."}, "values": {"host_band_gap_eV": 0.7, "stable_charges": [0, -1], "further_charges_may_be_stable": true, "transition_levels": [{"charges": "0/-1", "above_valence_band_eV": 0.69, "below_conduction_band_eV": 0.0}]}}}, "agreement": "The functionals r²SCAN+rVV10, HSE06 and DD-RSH-CAM agree that this defect can turn negative (an acceptor level), but not on its charges: in r²SCAN+rVV10 and DD-RSH-CAM it is stable at a charge of 0 and −1; in HSE06 at 0, −1 and −2. A level counts here however deep it is, and needn't dope the crystal. Further charges may be stable in each. The one level that can be compared is (0/−1): r²SCAN+rVV10, HSE06 and DD-RSH-CAM put it 96%, 98% and 99% of the way up their gaps, and differ by 3% of the gap. These results aren't independent: the hybrids start from r²SCAN+rVV10's structures and spins, or from each other's, and try no other charge, and r²SCAN+rVV10 takes HSE06's band edges.", "formation_energy_from_the_elements_in_mid_gap": {"about": "The guest comes from its element at 0 K, and any atom that it replaces returns to its own, so no compound limits their chemical potentials. The Fermi level is in the middle of HSE06's gap, and each method has its own lowest charge there. The elements have r²SCAN's structures and magnetic orders in each method, but for weak moments and moves worth under 0.05 eV, and any change that r²SCAN found in a larger supercell is added in each. Unless it's noted otherwise, the r²SCAN and rev-vdW-DF2 values are VASP's, shifted by our DFT code's difference from it on single points in r²SCAN. The HSE06 value comes from the same code and supercells as its levels, with no dispersion forces. The rev-vdW-DF2 value comes from single points in VASP on r²SCAN's structures and spins, at each charge within 0.5 eV of the lowest in r²SCAN. HSE06's and rev-vdW-DF2's formation energies haven't been checked against measurements.", "r²SCAN+rVV10": {"program": "VASP, shifted towards our DFT code", "charge": 0, "energy_eV": -0.18}, "HSE06": {"program": "our DFT code", "charge": 0, "energy_eV": -0.15, "by_charge_with_fermi_level_at_valence_band_top_eV": {"0": -0.15, "−1": 0.68, "−2": 1.54}}, "rev-vdW-DF2": {"program": "VASP, shifted towards our DFT code", "charge": 0, "energy_eV": 0.07}, "agreement": {"on_the_sign": "too near zero to tell", "spread_eV": 0.25, "spread_as_percent_of_the_mean_size": 188}}, "explaining_quantities": {"about": "These are for the first supercell, and the charges that came out stable, except those whose energy is only an estimate. Each functional relaxes from the last one's structure, and stops once it's predicted to gain under 8 meV more (16 in r²SCAN, after its first step), so distances may be a few hundredths of an Å off its own minimum, or still the last one's. One k-point can split bonds that should be equal, by as much as 6% for a soft centre in a narrow gap, and so a splitting of that size doesn't show a real distortion. A guest's move off its site may be false too. Orbitals are Kohn–Sham ones at the supercell's one k-point, which misses the band edges, and count from that functional's own valence-band top with no correction for the cell's charge, so they aren't transition levels. The nearest atoms needn't all be bonded.", "host_band_edges_on_r²SCAN+rVV10's_structure_with_the_mean_potentials_aligned": {"r²SCAN+rVV10": {"valence_band_top_eV": 0.0, "conduction_band_bottom_eV": 0.66}, "HSE06": {"valence_band_top_eV": -0.18, "conduction_band_bottom_eV": 0.66}}, "host_static_permittivity_in_r²SCAN_principal_values": [23.5, 102.9, 102.9], "r²SCAN+rVV10": {"moments_and_shares": "within VASP's atomic spheres", "nearest_atoms_of_the_replaced_atom_Å": {"Te": [3.05, 3.08, 3.11, 3.25, 3.27, 3.28]}, "by_charge": {"0": {"no_atom_moved_in_this_functional": true, "nearest_atoms_Å": {"Te": [2.94, 2.97, 2.99, 3.03, 3.24, 3.27]}, "guest_off_its_site_Å": 0.07, "largest_move_of_a_host_atom_Å": 0.18, "the_cell's_moment_μB": 0, "highest_filled_orbital": {"eV": -0.33, "percent_on_the_guest": 1}, "lowest_empty_orbital": {"eV": 0.65, "percent_on_the_guest": 26}}, "-1": {"no_atom_moved_in_this_functional": true, "nearest_atoms_Å": {"Te": [3.03, 3.04, 3.05, 3.21, 3.25, 3.27]}, "guest_off_its_site_Å": 0.02, "largest_move_of_a_host_atom_Å": 0.07, "the_cell's_moment_μB": 1, "moment_on_the_guest_μB": 0.18, "highest_filled_orbital": {"eV": 0.42, "percent_on_the_guest": 26}, "lowest_empty_orbital": {"eV": 0.64, "percent_on_the_guest": 26}}}}, "HSE06": {"moments_and_shares": "Hirshfeld's and Voronoi's, in our DFT code", "nearest_atoms_of_the_replaced_atom_Å": {"Te": [3.05, 3.07, 3.09, 3.25, 3.27, 3.27]}, "by_charge": {"0": {"no_atom_moved_in_this_functional": true, "nearest_atoms_Å": {"Te": [2.93, 2.96, 2.97, 3.02, 3.24, 3.26]}, "guest_off_its_site_Å": 0.07, "largest_move_of_a_host_atom_Å": 0.18, "the_cell's_moment_μB": 0, "highest_filled_orbital": {"eV": -0.31, "percent_on_the_guest": 1}, "lowest_empty_orbital": {"eV": 0.98, "percent_on_the_guest": 19}}, "-1": {"no_atom_moved_in_this_functional": true, "nearest_atoms_Å": {"Te": [3.02, 3.03, 3.03, 3.2, 3.24, 3.27]}, "guest_off_its_site_Å": 0.02, "largest_move_of_a_host_atom_Å": 0.07, "the_cell's_moment_μB": 1, "moment_on_the_guest_μB": 0.23, "highest_filled_orbital": {"eV": 0.52, "percent_on_the_guest": 20}, "lowest_empty_orbital": {"eV": 0.96, "percent_on_the_guest": 20}}, "-2": {"nearest_atoms_Å": {"Te": [3.13, 3.15, 3.17, 3.24, 3.28, 3.29]}, "guest_off_its_site_Å": 0.02, "largest_move_of_a_host_atom_Å": 0.13, "the_cell's_moment_μB": 0, "highest_filled_orbital": {"eV": 0.5, "percent_on_the_guest": 21}, "lowest_empty_orbital": {"eV": 1.47, "percent_on_the_guest": 0}}}}, "DD-RSH-CAM": {"moments_and_shares": "Hirshfeld's and Voronoi's, in our DFT code", "nearest_atoms_of_the_replaced_atom_Å": {"Te": [3.05, 3.08, 3.11, 3.25, 3.27, 3.28]}, "by_charge": {"0": {"no_atom_moved_in_this_functional": true, "nearest_atoms_Å": {"Te": [2.94, 2.97, 2.99, 3.03, 3.24, 3.27]}, "guest_off_its_site_Å": 0.07, "largest_move_of_a_host_atom_Å": 0.18, "the_cell's_moment_μB": 0, "highest_filled_orbital": {"eV": -0.34, "percent_on_the_guest": 1}, "lowest_empty_orbital": {"eV": 0.79, "percent_on_the_guest": 18}}, "-1": {"no_atom_moved_in_this_functional": true, "nearest_atoms_Å": {"Te": [3.03, 3.04, 3.05, 3.21, 3.25, 3.27]}, "guest_off_its_site_Å": 0.02, "largest_move_of_a_host_atom_Å": 0.07, "the_cell's_moment_μB": 1, "moment_on_the_guest_μB": 0.22, "highest_filled_orbital": {"eV": 0.42, "percent_on_the_guest": 20}, "lowest_empty_orbital": {"eV": 0.76, "percent_on_the_guest": 20}}}}}, "structure": {"host": {"relaxed_in": "r²SCAN+rVV10", "relaxed_by": "our DFT code", "cell": {"a": 4.395, "c": 31.38}, "sites": [["Bi", "6c", 0, 0, 0.3984], ["Te", "3a", 0, 0, 0], ["Te", "6c", 0, 0, 0.2137]], "starting_structure": "a measured one from the Crystallography Open Database"}, "defect_in_r²SCAN+rVV10": {"supercell_vectors_Å": [[-10.987, 3.806, 0.0], [-2.197, 6.344, -10.46], [-2.197, -8.881, -10.46]], "the_16_nearest_atoms_from_the_guest_by_charge_Å": {"0": [["Te", -0.02, 2.45, 1.62], ["Te", 2.15, -1.21, 1.66], ["Te", -2.16, -1.22, 1.66], ["Te", 0.01, -2.3, -1.97], ["Te", -2.14, 1.32, -2.05], ["Te", 2.17, 1.34, -2.04], ["Bi", -2.18, -3.73, -0.01], ["Bi", 2.22, -3.74, -0.01], ["Bi", -4.36, 0.07, -0.02], ["Bi", 4.38, 0.06, -0.01], ["Bi", 2.2, 3.84, -0.02], ["Bi", -2.21, 3.87, 0.0], ["Bi", -2.17, -1.13, -4.11], ["Bi", 2.23, -1.17, -4.14], ["Bi", 0.01, 2.63, -4.12], ["Te", 0.04, -2.39, 4.59]], "-1": [["Te", -0.04, 2.49, 1.73], ["Te", 2.16, -1.29, 1.69], ["Te", -2.19, -1.28, 1.68], ["Te", 0.01, -2.44, -2.07], ["Te", 2.16, 1.29, -2.06], ["Te", -2.18, 1.28, -2.08], ["Bi", -2.18, -3.76, -0.02], ["Bi", 2.15, 3.78, 0.0], ["Bi", 4.36, 0.0, -0.01], ["Bi", -4.37, -0.01, -0.02], ["Bi", 2.2, -3.78, -0.02], ["Bi", -2.21, 3.79, 0.0], ["Bi", -2.18, -1.21, -4.13], ["Bi", 2.23, -1.21, -4.15], ["Bi", 0.0, 2.58, -4.13], ["Te", 0.03, -2.46, 4.57]]}}}, "notes": {"on all the methods": ["Charges from 0 to −2 were calculated, in a supercell of 50 atoms whose images lie 11.6 Å apart. There, at one mean-value k-point, away from Γ, VASP relaxed 32 defect structures with PBEsol, and then, with r²SCAN+rVV10, the best at each charge that the defect held. A relaxation stops, often at its first step in the second functional, once it is predicted to gain under 4 meV more in the first or 8 meV in the second (16 after its first step), and that gain is counted. One that runs out of steps may have up to 50 meV left. The size correction (after Kumagai and Oba) uses a static permittivity of 23 to 103 by axis. Of the structures in PBEsol, 12 began from random distortions, at charges of 0, −1 and −2. Where PBEsol left other forms near the best there, the lowest few were relaxed in r²SCAN+rVV10 too. That stage found no clearly lower state that is counted.", "Only the nearest neighbours are listed, so longer bonds may be left out.", "Every value leaves out spin–orbit coupling, which in r²SCAN+rVV10 narrows the host's gap by 0.60 eV (88%).", "The host was relaxed with its symmetry kept. On a coarser k-mesh that both codes took, VASP's gap with the supercell's PAW files differs from our DFT code's in HSE06 by −0.060 eV (−7.1%), and in DD-RSH-CAM by −0.023 eV (−3.4%). The conduction-band bottom is set by our DFT code's gap, so depths below it from VASP's cells would change by as much against VASP's own.", "DD-RSH-CAM's share of exact exchange comes from the electronic permittivity in r²SCAN, and wasn't made self-consistent. Fitted to the screening in the random-phase approximation on r²SCAN's bands, its inverse range is 1.16 Å⁻¹.", "Spin–orbit coupling closes the host's gap in r²SCAN, or nearly does, and may invert its bands, so that gap's change may understate how far the edges move.", "The search can still miss a lower structure. In 91 settled defects of a random sample, twelve further random starting structures at each charge that they held lowered the least energy at some Fermi level by over 0.1 eV in 11, in r²SCAN's first supercell. The median of those falls was 0.4 eV (17% of the gap), and the largest 1.9 eV. Counting unstable charges too, 27 of 424 states fell by over 0.1 eV. This record's values include no such further random structures.", "To scale any error here, 0.1 eV is 12% of this crystal's gap in HSE06. The tests and other runs of ours that the methods' notes cite mostly used earlier builds of the programs."], "on r²SCAN+rVV10": ["Aligned by the mean electrostatic potential, HSE06's valence-band top lies 0.18 eV below r²SCAN+rVV10's, and its conduction-band bottom level with r²SCAN+rVV10's, whose gap is 0.66 eV with the supercell's settings. Unless it is said below, a deep level stays put while those edges move, so its depth changes by that edge's shift.", "With r²SCAN+rVV10, VASP also relaxed the states that are stable or nearly so in a larger supercell, of 95 atoms whose images lie 15.2 Å apart, and corrected them likewise. That changed their energies by −0.15 eV at 0, −0.08 eV at −1 and +0.04 eV at −2. In that cell they and the perfect crystal were last relaxed with four k-points in place of one, which by itself changed their energies by up to 0.11 eV. The results include those changes, while the structures are the first cell's. Any other charge takes the change of the nearest one that was repeated. Counting from the valence-band top, the first cell alone gave (0/−1) at 0.73 eV; (−1/−2) at 0.76 eV. A still larger cell might move the formation energy by up to as much again, either way.", "At a charge of −1, with one unpaired electron and 41% of the atoms' spin on one In and one Te, it has 6 Te at 3.03 to 3.27 Å, where Bi had 6 Te at 3.06 to 3.26 Å. At a charge of 0, it has 6 Te at 2.94 to 3.27 Å, where Bi had 6 Te at 3.06 to 3.26 Å.", "No run was made at a positive charge, since the search stops where PBEsol shows no level of the defect's own for more holes, so such a state isn't ruled out.", "The level (0/−1) lies so near the conduction-band bottom that the charge −1 may not be stable.", "The chemical potentials rest on energies at 0 K in r²SCAN+rVV10, by our DFT code, of the elements, the host and any competing phases, each relaxed within its symmetry and searched for lower magnetic states in small cells. Those phases were picked from lists of known and predicted crystals by earlier calculations and learned potentials' estimates, so one may have been missed. Unmeasured cells that seem to be only the host with a little of the guest weren't counted.", "The formation energy depends only on the difference between the two chemical potentials, and other pairs may give the same."], "on HSE06": ["Our DFT code then relaxed the perfect cell and three of the defect's structures in HSE06, on the same lattice but without dispersion forces. The perfect cell's atoms moved by up to 0.03 Å, which gained 0.03 eV, and the defect's structures were given the same moves beforehand. The valence-band top and the gap of 0.86 eV are HSE06's by our DFT code for the crystal's own cell, whose atoms were relaxed likewise, but on a k-mesh and with its symmetry kept. That widened the gap by 0.02 eV.", "At each structure's end our DFT code searched for a lower electronic state, with the net spin free. The atoms were held in that search, so it can miss a state that is lower only once they have moved. For the states that count it found none more than 0.03 eV lower.", "With r²SCAN+rVV10, VASP also relaxed the states that are stable or nearly so in a larger supercell, of 95 atoms whose images lie 15.2 Å apart, and corrected them likewise. That changed their energies by −0.15 eV at 0, −0.08 eV at −1 and +0.04 eV at −2. In that cell they and the perfect crystal were last relaxed with four k-points in place of one, which by itself changed their energies by up to 0.11 eV. HSE06 wasn't run in that cell, and its energies at those charges are given the same changes. Any other charge takes the change of the nearest one that was repeated.", "As the Fermi level rises through the gap, the defect's charge goes from 0 to −1, then −2. (0/−1) lies 0.84 eV above the valence-band top and 0.03 eV below the conduction-band bottom. (−1/−2) lies 0.86 eV above the valence-band top and 0.00 eV below the conduction-band bottom. No positive state was found to be stable in the gap.", "Counting from the valence-band top, the study from r²SCAN+rVV10's energies, in HSE06's gap of 0.84 eV on r²SCAN's structure, has (0/−1) at 0.81 eV.", "At a charge of −2, it has 6 Te at 3.13 to 3.29 Å, where Bi had 6 Te at 3.05 to 3.25 Å. At a charge of −1, with one unpaired electron and 35% of the atoms' spin on one In and one Te, it has 6 Te at 3.02 to 3.27 Å, where Bi had 6 Te at 3.05 to 3.25 Å. At a charge of 0, it has 6 Te at 2.93 to 3.26 Å, where Bi had 6 Te at 3.05 to 3.25 Å.", "The defect's own relaxation in HSE06 gained 0.00 eV at 0, 0.00 eV at −1 and 0.01 eV at −2.", "No run was made at a positive charge, since the search stops where PBEsol shows no level of the defect's own for more holes, so such a state isn't ruled out. That near the conduction-band bottom, and at so high a charge, (−1/−2) may not lie in the gap at all, given the error of the correction for the cell's size.", "The charge −1 is stable by only 0.01 eV, which is within this method's error, so it may not be stable at all."], "on DD-RSH-CAM": ["Our DFT code then relaxed the perfect cell and three of the defect's structures in DD-RSH-CAM, on the same lattice but without dispersion forces. The perfect cell's atoms hardly moved. The valence-band top and the gap of 0.70 eV are DD-RSH-CAM's by our DFT code for the crystal's own cell, whose atoms were relaxed likewise, but on a k-mesh and with its symmetry kept. That hardly changed the gap. DD-RSH-CAM's share of exact exchange falls from 100% at short range to 4% at long range, which is the inverse of the crystal's electronic permittivity, and is half way between at 0.4 Å.", "At each structure's end our DFT code searched for a lower electronic state, with the net spin free. The atoms were held in that search, so it can miss a state that is lower only once they have moved. For the states that count it found none more than 0.03 eV lower.", "With r²SCAN+rVV10, VASP also relaxed the states that are stable or nearly so in a larger supercell, of 95 atoms whose images lie 15.2 Å apart, and corrected them likewise. That changed their energies by −0.15 eV at 0, −0.08 eV at −1 and +0.04 eV at −2. In that cell they and the perfect crystal were last relaxed with four k-points in place of one, which by itself changed their energies by up to 0.11 eV. DD-RSH-CAM wasn't run in that cell, and its energies at those charges are given the same changes. Any other charge takes the change of the nearest one that was repeated.", "As the Fermi level rises through the gap, the defect's charge goes from 0 to −1. (0/−1) lies 0.69 eV above the valence-band top and 0.00 eV below the conduction-band bottom. No positive state was found to be stable in the gap.", "Counting from the valence-band top, the study from r²SCAN+rVV10's energies, in HSE06's gap of 0.8 eV, has (0/−1) at 0.81 eV. That puts (0/−1) 0.04 eV below HSE06's conduction-band bottom.", "At a charge of −1, with one unpaired electron and 34% of the atoms' spin on one In and one Te, it has 6 Te at 3.03 to 3.27 Å, where Bi had 6 Te at 3.06 to 3.26 Å. At a charge of 0, it has 6 Te at 2.94 to 3.27 Å, where Bi had 6 Te at 3.06 to 3.26 Å.", "The defect's own relaxation in DD-RSH-CAM gained 0.00 eV at 0, 0.00 eV at −1 and 0.00 eV at −2.", "No run was made at a positive charge, since the search stops where PBEsol shows no level of the defect's own for more holes, so such a state isn't ruled out.", "The level (0/−1) lies so near the conduction-band bottom that the charge −1 may not be stable."]}, "run_times": ["HSE06 single point, with a search for lower states, in our DFT code (50 atoms): 195 s on 8 vCPUs (AMD EPYC).", "HSE06 relaxation, with a search for lower states, in our DFT code (50 atoms): 16 s on one H200.", "HSE06 band edges of the host in our DFT code, 2 runs (5 atoms): 8 to 13 s each on 16 vCPUs (AMD EPYC, Intel Xeon).", "HSE06 relaxation of the host's own cell in our DFT code (5 atoms): 56 s on 8 vCPUs (Intel Xeon).", "HSE06 relaxation, with a search for lower states, in our DFT code, 3 runs (50 atoms): 457 to 1,125 s each on 8 vCPUs (Intel Xeon).", "DD-RSH-CAM single point, with a search for lower states, in our DFT code (50 atoms): 228 s on 8 vCPUs (AMD EPYC).", "DD-RSH-CAM relaxation, with a search for lower states, in our DFT code, 4 runs (50 atoms): 136 to 617 s each on 8 vCPUs (AMD EPYC, Intel Xeon).", "DD-RSH-CAM band edges of the host in our DFT code (5 atoms): 8 s on 16 vCPUs (AMD EPYC).", "DD-RSH-CAM relaxation of the host's own cell in our DFT code (5 atoms): 15 s on 8 vCPUs (AMD EPYC).", "HSE06 single point of a reference in our DFT code, 2 runs (1 to 2 atoms): 15 to 16 s each on 8 vCPUs (AMD EPYC).", "r²SCAN+rVV10 single point, with a search for lower states, in our DFT code, 3 runs (50 atoms): 72 to 113 s each on 8 vCPUs (AMD EPYC, Intel Xeon).", "r²SCAN+rVV10 single point of a reference in our DFT code, 2 runs (1 to 2 atoms): 3 to 13 s each on 8 vCPUs (AMD EPYC, Intel Xeon).", "G₀W₀ of the host in our DFT code (5 atoms): 63 s on 16 vCPUs (Intel Xeon).", "G₀W₀ of a doped supercell in our DFT code (50 atoms): 331 s on 16 vCPUs (Intel Xeon)."]}